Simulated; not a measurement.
{"material": "amorphous Ti₃₀Nb₂₇Zr₂₄Si₁₉ oxide", "nominal_atomic_percent": {"Nb": 8.61, "O": 68.1, "Si": 6.06, "Ti": 9.57, "Zr": 7.66}, "how_its_cells_were_made": "The learned potential PET-MAD-S 1.6 cooled 6 melts of about 100 atoms (starting temperature 3400 to 4100 K) at 76 to 90 K/ps, with its pressure corrected to DFT's, to 45% of their starting temperature, and then to 300 K in a few ps. VASP, in r²SCAN+rVV10 without spin, then relaxed each glass's atoms and volume at 0 K. Springs kept the hot anions from pairing. So fast a quench leaves more disorder than a real glass has, and the composition may really crystallise or unmix.", "cell": "Number 4 of 6. One cell's values scatter about the glass's.", "atoms_in_the_cell": {"Nb": 8, "O": 66, "Si": 6, "Ti": 9, "Zr": 8}, "structure": {"method": "A learned potential's quench, last relaxed in r²SCAN+rVV10 by our DFT code.", "cubic_cell_side_angstrom": 10.632, "positions_angstrom": {"Nb": [[8.3, 0.33, 5.13], [1.3, 1.11, 2.46], [3.03, 5.88, 7.88], [1.18, 6.58, 4.71], [2.76, 5.53, 1.82], [6.95, 2.9, 3.58], [5.18, 9.82, 1.59], [7.73, 3.41, 6.71]], "O": [[8.1, 2.84, 8.48], [1.53, 1.91, 4.25], [2.99, 3.48, 5.88], [7.91, 6.9, 1.99], [1.03, 0.76, 8.81], [7.57, 5.13, 9.9], [6.06, 3.18, 10.49], [7.08, 0.83, 3.58], [4.96, 9.89, 6.82], [0.57, 8.91, 7.61], [3.16, 5.21, 3.72], [8.5, 0.86, 10.56], [6.37, 3.64, 5.21], [2.95, 7.11, 0.84], [2.96, 2.06, 2.24], [7.3, 9.8, 1.4], [10.33, 7.75, 4.8], [10.36, 7.59, 0.78], [4.15, 4.55, 1.2], [8.62, 2.49, 4.84], [9.38, 4.15, 6.46], [5.22, 0.96, 1.19], [4.26, 5.68, 6.38], [4.32, 1.07, 5.09], [4.5, 5.43, 9.14], [9.43, 4.64, 0.92], [5.45, 8.79, 10.56], [7.99, 6.52, 4.61], [3.36, 9.46, 1.24], [7.07, 5.21, 7.5], [9.79, 6.47, 9.18], [5.6, 3.15, 7.73], [6.81, 8.25, 7.99], [1.72, 10.04, 3.11], [7.59, 4.56, 2.96], [8.04, 9.09, 5.24], [0.83, 2.36, 6.75], [6.32, 0.34, 8.94], [4.97, 9.44, 3.39], [2.98, 7.7, 4.64], [0.45, 4.89, 4.39], [10.34, 10.53, 1.45], [5.21, 2.95, 2.91], [7.1, 1.29, 6.4], [1.62, 0.92, 0.43], [2.19, 4.21, 8.23], [1.7, 6.29, 6.46], [7.99, 2.33, 1.84], [3.4, 2.36, 10.2], [9.57, 9.56, 9.48], [4.17, 7.79, 8.03], [2.13, 10.24, 5.92], [9.83, 0.39, 6.24], [7.83, 7.61, 10.08], [9.51, 0.38, 3.61], [8.94, 7.22, 6.93], [1.41, 9.06, 10.28], [2.01, 7.02, 9.01], [3.12, 1.72, 7.89], [3.5, 10.43, 9.32], [0.03, 2.71, 2.44], [5.34, 7.9, 5.62], [5.66, 6.32, 3.41], [1.41, 4.48, 1.04], [1.37, 6.9, 2.76], [10.3, 2.59, 10.51]], "Si": [[5.44, 8.36, 7.18], [2.54, 1.09, 9.56], [7.25, 6.12, 3.23], [0.05, 3.62, 1.09], [2.27, 2.94, 7.2], [8.8, 7.65, 5.41]], "Ti": [[8.43, 0.54, 2.03], [0.82, 10.62, 7.01], [5.95, 4.43, 8.98], [4.39, 6.44, 4.76], [8.93, 6.53, 0.51], [10.38, 0.46, 10.29], [0.27, 8.03, 9.15], [4.53, 2.69, 0.91], [8.05, 6.62, 8.41]], "Zr": [[3.46, 8.51, 9.89], [10.56, 3.09, 5.05], [3.87, 9.64, 5.05], [3.55, 2.62, 4.21], [8.18, 3.15, 10.48], [5.28, 1.16, 7.56], [1.37, 8.6, 1.65], [7.44, 9.64, 9.9]]}}, "density": {"method": "The volume that VASP's r²SCAN+rVV10 gave after the learned potential's quench.", "known_error": "It was 4% from the measured density (root mean square) in 45 oxide glasses and dense films.", "g_per_cm3": 4.32}, "thermal_conductivity": {"method": "Calculated by the harmonic theory of Allen and Feldman, in r²SCAN+rVV10 without spin, by our plane-wave PAW DFT code. That relaxed the cell's atoms again at its volume, to 0.003 eV/Å, and found its force constants by perturbation theory, at 500 eV and Γ. They were interpolated to 4×4×4 wavevectors, with the long-ranged forces of the Born charges. A mode's diffusivity sums its couplings to the others by the heat flux, and we gave that sum's delta function a Gaussian's standard deviation of 1.3 meV, which is four spacings of the lower half of the modes. The modes have Bose–Einstein statistics, and the structure is frozen at every temperature. Anharmonicity, the long free paths of sound waves, any electrons' heat and a film's interfaces are left out.", "known_error": "It usually reads low, and it failed its check on films. For about 55 bulk oxide glasses at room temperature, it gave a median 0.8 of the measured value, and 0.65 to 1.1 for eight in ten. About a quarter of those were measured as diffusivities, which we multiplied by our own heat capacities. For 19 oxide and nitride films the median was 0.8 too, but that range was 0.5 to 1.6, and it predicted the changes between one laboratory's films no better than assuming none. In–Zn and In–Ga–Zn oxides read 0.45 to 0.75, and no oxide of Hf or Zr could be checked. Other temperatures are nearly unchecked, and the cold values can be much lower still, as Si₃N₄'s was at 100 K.", "cautions": ["Some of these results are doubtful; see the notes after them."], "at_300_k_w_per_m_k": 0.994, "along_x_y_and_z_at_300_k_w_per_m_k": [0.962, 0.996, 1.02], "by_temperature_w_per_m_k": {"100 K": 0.474, "150 K": 0.67, "200 K": 0.812, "250 K": 0.917, "300 K": 0.994, "400 K": 1.09, "500 K": 1.15, "600 K": 1.19}, "notes_on_the_results": {"cautions": ["In this cell, some interpolated modes away from Γ are imaginary, and are left out."]}}, "dielectric_response": {"method": "Perturbation theory in r²SCAN+rVV10 by our DFT code, on a shifted 2×2×2 mesh, with the ions' part from the harmonic modes at Γ. One soft mode can dominate that part in a cell.", "known_error": "These weren't themselves checked against measurements. In 356 oxide cells both constants were a median 2% above those of a method in VASP, whose static constant erred by about 25% against measured oxides. That one was 1.6 to 1.8 times too high for five of nine films with much La or Zr, and only 0.4 to 0.6 of the four highest measured constants, those of Nb₂O₅, SrTa₂O₆, LaLuO₃ and a bismuth borate.", "electronic_dielectric_constant": 4.52, "static_dielectric_constant": 22.3, "mean_born_charges_e": {"Nb": 6.01, "O": -2.42, "Si": 4.0, "Ti": 4.94, "Zr": 5.42}}, "run_times": ["r²SCAN+rVV10 relaxation, perturbation theory with a field and Allen–Feldman sums in our DFT code (97 atoms): 485 s on 16 vCPUs (AMD EPYC)."]}